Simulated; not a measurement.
{"formula": "La2RuC", "space_group": "Immm", "property": "magnetic ground state among collinear orders", "method": {"name": "r²SCAN+rVV10", "program": "dft", "known_error": "On metals with no moment on V to Ni or in an f shell in our tests, it told rightly whether a magnet has a net moment or is an antiferromagnet in 4 of 7, gave moments to 7 of 18 that have no magnetic order, and made weak magnets' moments several times too large. Its competing phases and elements may have used any of our builds. Put on one zero, their energies agreed within 0.13 meV per atom in nine of ten, but about one magnetic run in fifty ended in another state."}, "notes": ["The moments are spins alone, and a site's is that within a sphere whose radius is about 0.4 of its atom's shortest bond.", "r²SCAN+rVV10 can give a metal moments that are too large, or that the real one lacks, and can choose the wrong order."], "caution": "Some of these results are doubtful; see the notes after them.", "structure": {"cell": {"a": 3.746, "b": 3.9, "c": 14.362}, "sites": [["La", "4i", 0, 0, 0.3764], ["Ru", "2a", 0, 0, 0], ["C", "2d", 0.5, 0, 0.5]], "relaxed_in": "r²SCAN+rVV10", "starting_structure": "a calculated one from the Alexandria database"}, "values": {"magnetic_order": "antiferromagnetic", "kind_of_order_is_decided_in_this_method": true, "net_moment_μB_per_formula_unit": 0.0, "site_moments_μB": {"Ru": [0.18, -0.18]}, "list_of_orders": [{"order": "the ground state's order (spins opposed in none of the Ru–Ru pairs at 3.90 Å and all at 7.65 Å)", "energy_meV_per_magnetic_atom": -30}, {"order": "spins opposed in all of the Ru–Ru pairs at 3.90 Å and half at 7.65 Å", "energy_meV_per_magnetic_atom": -3.0}, {"order": "parallel spins", "energy_meV_per_magnetic_atom": 0}, {"order": "no moments", "energy_meV_per_magnetic_atom": 14.0}]}, "ground_state": {"method": "r²SCAN+rVV10", "program": "dft", "energy_above_hull_meV_per_atom": 122}, "notes_on_the_results": {"notes": ["By their coarse meshes of k-points, the list's energies can be several meV off.", "Spins are parallel out to 7.49 Å, and opposed in all of the Ru–Ru pairs at 7.67 Å and in none at 7.80 Å. The spins form alternating (001) layers, 7.2 Å apart.", "This is the lowest state found from six collinear starts. The list's distances and energies, per Ru, are from rougher runs with fewer k-points, on the structure relaxed from parallel spins. With the two compared states relaxed and with the full k-points, this state lies 24 meV per Ru below parallel spins."]}}